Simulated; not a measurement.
{"formula": "Be2Br3Cl", "space_group": "Cm", "property": "band gap under pressure", "method": {"name": "r²SCAN+rVV10, from cells of slightly less and more volume with the shape and atoms relaxed, at 0 K", "program": "dft", "known_error": "In our tests of r²SCAN on nine mostly stiff crystals without moments, the gap's dE/d ln V was on average 1.0 eV from the measured one and its dE/dP 7 meV per GPa, though a soft crystal's error per GPa can be many times that."}, "notes": ["Its molecules, chains or layers are only weakly bound to one another, so the modulus, and any slope per GPa, is rough.", "The remaining notes are on the crystal's structure and ground state.", "The gap of a halide in r²SCAN+rVV10 is typically 25 to 35% too narrow, by our tests."], "values": {"gap_slope_with_pressure_meV_per_GPa": -257, "gap_slope_with_log_volume_eV": 2.67, "least_direct_gap_slope_with_log_volume_eV": 3.0, "hydrostatic_bulk_modulus_GPa": 10.4}, "structure": {"cell": {"a": 11.634, "b": 5.437, "c": 5.425, "beta": 117.94}, "sites": [["Be", "4b", 0, 0.2458, 0], ["Br", "2a", 0.1181, 0, 0.8902], ["Br", "2a", 0.3806, 0, 0.6641], ["Br", "2a", 0.6165, 0, 0.3391], ["Cl", "2a", 0.8956, 0, 0.0946]], "relaxed_in": "r²SCAN+rVV10", "starting_structure": "a calculated one from the Open Quantum Materials Database"}, "ground_state": {"method": "r²SCAN+rVV10", "program": "dft", "energy_above_hull_meV_per_atom": 7, "band_gap_eV": 6.03, "magnetic_order": "none"}, "notes_on_the_results": {"notes": ["With 2% less and more volume (steps of 0.02 in ln V), and the shape and atoms relaxed, the pressure changes by +0.23 and −0.19 GPa, which is a bulk modulus of 10.4 GPa. Each 1% of volume changes a by 0.43%, b by 0.10% and c by 0.51%, and the angles too.", "The r²SCAN+rVV10 gap changes by −59 meV when squeezed and by +48 meV when stretched, so dE/d ln V is 2.67 eV and dE/dP is −257.2 meV per GPa.", "The least direct gap changes by −66 meV when squeezed and by +54 meV when stretched, so its dE/d ln V is 3.00 eV and its dE/dP is −288.0 meV per GPa."]}, "run_times": {"this_property": ["r²SCAN+rVV10 relaxation in a fixed cell, 7 runs (6 atoms, 245 k-points): from 6 s (1 step) to 19 s (4 steps) on 16 vCPUs (Intel Xeon), summing to 77 s.", "r²SCAN+rVV10 single point with band energies, 3 runs (6 atoms): from 14 s (72 k-points, bands at 78 k-points) to 14 s (60 k-points, bands at 44 k-points) on 4 vCPUs (Intel Xeon), summing to 42 s.", "Together these used 23 vCPU-minutes."]}}